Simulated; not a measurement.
{"formula": "Ca2MnFeO5", "space_group": "Pnma", "property": "surface energy and band edges", "of": {"face": "(0 0 1)", "termination": "2 O, with O at 0.60 Å beneath it as cut"}, "method": {"name": "r²SCAN+U (U = 1.7 eV on Mn and 2.5 eV on Fe) on a slab, with HSE06 for the band edges that are marked so", "program": "dft", "known_error": "Magnets with a gap are untested, and on ten faces of other crystals ionisation energies were on average 0.8 eV too low in r²SCAN and 0.4 eV off in HSE06, and up to 1.7 and 1.1 too low. No slab in those tests had a U."}, "notes": ["The slab was started in the crystal's magnetic order, and no other was tried at the face.", "The moments are sizes, for each element's outermost atoms, however deep those lie. Each is within a sphere whose radius is about 0.4 of its atom's shortest bond, so a change in that bond at the face changes the value by that alone.", "The cut breaks 14.7 Ca–O (2.31 to 2.85 Å), 4.9 Mn–O (1.92 Å) and 2.5 Fe–O (1.92 Å) bonds per nm², for the two new faces together.", "The slab is bare and stoichiometric. A learned potential (PET-OMat) chose its cut and starting positions, from which r²SCAN+U relaxed it, with its middle held. A reconstruction may have been missed.", "The remaining notes are on the crystal's structure and ground state.", "In our tests on oxides, the gap in r²SCAN with a U missed measured ones by 0.5 eV on average, and was about as often too wide as too narrow.", "r²SCAN+U can choose the wrong magnetic order, or give one to a crystal that really has none."], "caution": "Some of these results are doubtful; see the notes after them.", "structure": {"cell": {"a": 5.283, "b": 15.433, "c": 5.426}, "sites": [["Ca", "8d", 0.0228, 0.1109, 0.4804], ["Mn", "4a", 0, 0, 0], ["Fe", "4c", 0.0534, 0.25, 0.9404], ["O", "4c", 0.4121, 0.25, 0.8854], ["O", "8d", 0.0288, 0.6425, 0.9319], ["O", "8d", 0.226, 0.5142, 0.2749]], "relaxed_in": "r²SCAN+U (U = 1.7 eV on Mn and 2.5 eV on Fe)", "starting_structure": "a calculated one from the Materials Project", "slab": {"atoms": 108, "thickness_A": 16.3, "surface_cell": {"a": 5.28, "b": 15.43, "gamma": 90.0}}}, "values": {"surface_energy_J_per_m2": 1.2, "ionisation_energy_eV": 5.5, "electron_affinity_eV": 4.14, "ionisation_energy_hse06_eV": 6.41, "electron_affinity_hse06_eV": 3.62, "gap_at_face_eV": 1.36, "tensile_surface_stress_averaged_over_directions_N_per_m": 1.3, "outer_atoms_move_out_from_slab_middle_A": {"O": -0.21}, "moment_within_spheres_of_topmost_atoms_μB": {"Fe": 3.57, "Mn": 3.08}, "their_moment_within_spheres_in_the_crystal_μB": {"Fe": 3.67, "Mn": 3.22}}, "ground_state": {"method": "r²SCAN+U", "program": "dft", "energy_above_hull_meV_per_atom": 6, "magnetic_order": "antiferromagnetic"}, "notes_on_the_results": {"notes": ["Those differ slightly, which adds to the error of any difference between the runs, and can by itself fail a check.", "In HSE06 the crystal and the slab may have their open shells in different states, so its band edges are less sure.", "In the slab's middle, the orbitals that have a U started from the crystal's own filling. Near its faces they went on from a thinner slab's, which had started from that too. The free atoms were slightly shaken. Some or all of the outer Mn ions ended in another filling than the crystal's. The outer ions' other fillings weren't searched, and one may lie lower."]}, "run_times": {"this_property": ["The learned potential PET-OMat, first guess at the structure, which DFT may not use (36 atoms): 10 s on 4 vCPUs (Intel Xeon).", "The learned potential PET-OMat, screening and relaxations of candidate slabs, 5 runs: from 1.8 min (at most 96 atoms, 1 face) to 9.7 min (at most 200 atoms, 10 faces) on 16 vCPUs (AMD EPYC), summing to 21 min.", "r²SCAN+U relaxation in a fixed cell, 5 runs (spin-polarised): from 80 s (36 atoms, 40 k-points, 5 steps) to 5.5 min (72 atoms, 6 k-points, cell with vacuum, 8 steps) on 16 vCPUs (AMD EPYC), summing to 16 min.", "r²SCAN+U single point, 10 runs (spin-polarised): from 19 s (36 atoms, 32 k-points) to 4.5 min (36 atoms, 572 k-points) on 16 vCPUs (AMD EPYC), summing to 16 min.", "r²SCAN+U single point with band energies, 2 runs (spin-polarised): 16 s (36 atoms, 18 k-points, bands at 1 k-point) and 7.8 min (108 atoms, 8 k-points, bands at 22 k-points, cell with vacuum) on 16 vCPUs (AMD EPYC).", "HSE06 single point with band energies (36 atoms, 18 k-points, bands at 4 k-points, spin-polarised): 2.2 min on 16 vCPUs (AMD EPYC).", "HSE06 single point (72 atoms, 3 k-points, spin-polarised, cell with vacuum): 64 min on 32 vCPUs (AMD EPYC).", "r²SCAN+U single point, with its SCF unconverged (72 atoms, 16 k-points, spin-polarised, cell with vacuum): 51 min on 16 vCPUs (AMD EPYC).", "r²SCAN+U single point, with its SCF unconverged, 4 runs (spin-polarised, cell with vacuum): from 24 min (108 atoms, 8 k-points) to 11 h (72 atoms, 16 k-points) on 32 vCPUs, summing to 20 h.", "r²SCAN+U single point (72 atoms, 16 k-points, spin-polarised, cell with vacuum): 19 min on 16 vCPUs (AMD EPYC).", "r²SCAN+U single point, 3 runs (spin-polarised, cell with vacuum): from 70 min (72 atoms, 110 k-points) to 13 h (108 atoms, 8 k-points) on 32 vCPUs (Intel Xeon), summing to 16 h.", "r²SCAN+U single point, out of memory, 2 runs (spin-polarised, cell with vacuum): 12 s (72 atoms, 110 k-points) and 37 s (108 atoms, 44 k-points) on 32 vCPUs.", "Together these used 1234 vCPU-hours.", "These runs were for 4 cuts of its faces together."]}}